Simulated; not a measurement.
{"step": "Sc(MeCp)2* → Sc(cyclo[C(CH2)CHCHCHCH])(MeCp)* + H*", "abbreviations": {"MeCp": "methylcyclopentadienyl, C6H7"}, "face": "Al₃Sc(111)", "about": "Part of a network of reactions for the thermal atomic layer deposition of Al3Sc on itself. The slab was cut from the crystal at rev-vdW-DF2's lattice (a = 4.094 Å), and is 7.3 Å thick, with its lowest 50% of atoms held and Al and Sc outermost. In rev-vdW-DF2 it had the lowest surface energy of 9 endings of 5 low-index faces that aren't polar, each in its smallest cell, at chemical potentials midway between those of the film's equilibria with its two neighbouring solids. In rev-vdW-DF2's tests of this slab with Cl, CO and an adatom, a finer k-mesh than the energies' moved an energy of adsorption by up to 0.03 eV (2.3%), a wider cell (where the site was the same) by 0.04 eV (2.8%), and more held layers by 0.11 eV (7.6%), where the percentages are of those energies' mean size.", "method": "Plane-wave PAW DFT in our DFT code. rev-vdW-DF2 made the structures and vibrations, from starts that learned potentials proposed, and r²SCAN+rVV10, optB88-vdW and RPBE are single points on those structures. optB88-vdW is close kin to rev-vdW-DF2, so their agreement shows little, and RPBE has no dispersion, so it binds large fragments too weakly. A star marks what is adsorbed. Each fragment is alone in its cell on a clean face, where a film that grows is crowded and rough. Energies are electronic, with no zero-point energy unless they say so. The slab is Al84Sc28, with its lowest 56 atoms held, in a cell of 2.03 nm² by 27.5 Å, with a dipole correction. Its k-mesh is 2×2 shifted for structures and 2×2 shifted for energies, which are extrapolated from a Gaussian smearing of 0.2 eV. Each energy had a search for lower electronic states. rev-vdW-DF2's also tested for a magnet, and the other methods have spin only where it found one. Wavenumbers are with the slab held still, so by the reduced mass the stretch of a bond to one of its atoms is too low, by up to about half where that atom is much the lighter. Reactants and products are each at their lowest found, and apart, from runs that aren't among those timed here. Atoms count as bonded within 1.22 times the sum of their covalent radii plus 0.1 Å, and hollows of different stacking aren't told apart.", "search": "The learned potential PET-MAD began 18 scans and 40 guesses with the bonds half made, and refined the lowest, which it also tried at 24 other places. Another learned potential climbed from 32 copies of the lowest tops. DFT tried 4 of the lowest paths, and a lower one may exist. Moves between sites and conformers are taken to be faster than the step. One calculator jumped between all these structures, which is the likely cause of any warning on its trajectory's energy.", "known_errors": ["Against 15 barriers of small molecules on Ru, Rh, Ir and NiAl, derived from measurements (three are those of functionals that match molecular beams, one of them RPBE), the mean absolute error was 0.41 eV (46% of the mean size) in rev-vdW-DF2, 0.50 (55%) in r²SCAN+rVV10, 0.35 (39%) in optB88-vdW and 0.16 (18%) in RPBE. On average rev-vdW-DF2 put the 7 from the gas 0.56 eV (77%) too low, the 5 splittings on the surface 0.29 eV (31%) too low and the 3 recombinations 0.28 eV (22%) too high. In rev-vdW-DF2, 29 differences between them of over 0.2 eV (0.87 on average) were 58% off, and 86% had the right sign. So rev-vdW-DF2 missed our pass mark (0.2 eV and 25%, with differences under 50% off and 85% right in sign). RPBE met it. Trends between faces are barely tested. No measured case had a halogen, a precursor or a large ligand, or was on Mo or a silicide.", "In all 26 whole reactions that were checked against tabulated enthalpies (of metal halides, carbonyls and RuO₄), all four methods put the way from the gaseous precursor to the film too far uphill, by a mean 1.6 to 1.9 eV a molecule (47% to 57% of the mean size). Their spread doesn't show this error, and how it's shared among the steps is unknown.", "A random 162 steps were searched again on PET-MAD alone, about three times as hard and from another seed. In rev-vdW-DF2 its top was over 0.1 eV lower (about 14% of a typical barrier) in 24, and that much higher in 11. Only 10 of the lower ones were converged saddles that lead to the products, and those were at most 0.5 eV lower.", "As a test of the program alone, VASP made r²SCAN+rVV10 single points on the same structures for 1099 steps of smaller fragments without spin. Its barriers differed from our DFT code's by a mean 0.004 eV (0.6% of their mean size), and by at most 0.03."], "outcome": "The top is a saddle that was converged on DFT's forces, with a negative curvature along its mode. DFT relaxations from its two sides gave the structures before and after it. Those could stop at 0.05 eV/Å, so either may be a shelf and no true minimum.", "top_above_the_reactants_eV": {"rev-vdW-DF2": 1.24, "r²SCAN+rVV10": 1.31, "optB88-vdW": 1.23, "RPBE": 1.21, "range": "0.10 eV, 8% of their mean size (0.08 eV without RPBE)"}, "reaction_energy_eV": {"rev-vdW-DF2": 0.07, "r²SCAN+rVV10": 0.02, "optB88-vdW": 0.05, "RPBE": 0.13, "range": "0.11 eV, of values near zero (0.05 eV without RPBE)", "signs": "too near zero to tell"}, "rates": {"about": "By transition-state theory, at kT/h over the highest in free energy of the top and the two sides, with no tunnelling, diffusion or count of equivalent paths. Where two fragments meet, a constant is per site, and is to be multiplied by both coverages. The adsorbate's atoms vibrate harmonically on a rigid slab, with imaginary modes and those under 50 cm⁻¹ raised to that, which understates the entropy of what is loosely bound.", "°C": [200, 300, 400], "forward": {"rev-vdW-DF2_zero_point_change_to_the_top_eV": -0.2, "rev-vdW-DF2_prefactor_over_the_top_at_300_°C_per_s": "7.2e+12", "log10_rate_constant_per_s": {"rev-vdW-DF2": [1.8, 3.8, 5.2], "r²SCAN+rVV10": [1.0, 3.1, 4.6], "optB88-vdW": [1.9, 3.8, 5.2], "RPBE": [2.1, 4.0, 5.4], "range": [1.1, 0.9, 0.8], "range_without_RPBE": [0.9, 0.7, 0.6]}}, "backward": {"rev-vdW-DF2_zero_point_change_to_the_top_eV": -0.07, "rev-vdW-DF2_prefactor_over_the_top_at_300_°C_per_s": "3.4e+13", "log10_rate_constant_per_s": {"rev-vdW-DF2": [1.8, 3.9, 5.4], "r²SCAN+rVV10": [0.4, 2.8, 4.5], "optB88-vdW": [1.6, 3.8, 5.3], "RPBE": [2.8, 4.7, 6.1], "range": [2.4, 1.9, 1.6], "range_without_RPBE": [1.4, 1.1, 0.9]}}}, "in_rev-vdW-DF2": {"apart": {"Sc(MeCp)2*": "Sc to 3 Al and 1 Sc; C to 1 Sc (×5)", "Sc(cyclo[C(CH2)CHCHCHCH])(MeCp)*": "Sc to 2 Al and 1 Sc; C to 1 Al and 1 Sc; H to 1 Sc (×2); C to 1 Sc", "H*": "H to 2 Al and 1 Sc"}, "along_the_path": {"before": {"eV_against_the_top_on_the_structures_mesh": -1.03, "parting_C2–H4_Å": 1.11, "bonded": "Sc to 2 Al and 1 Sc; C to 1 Sc; H to 1 Sc"}, "top": {"eV_against_the_top_on_the_structures_mesh": 0.0, "parting_C2–H4_Å": 1.77, "bonded": "Sc to 2 Al and 1 Sc; C to 1 Sc (×2); H to 1 Al and 1 Sc; H to 1 Sc"}, "after": {"eV_against_the_top_on_the_structures_mesh": -0.75, "parting_C2–H4_Å": 3.39, "bonded": "Sc to 3 Al; C to 1 Al and 1 Sc; H to 1 Sc (×2); H to 2 Al and 1 Sc; C to 1 Sc"}}, "at_the_top": {"bonds_to_the_slab_Å": {"Sc1–Al(s)": [3.15, 3.29], "Sc1–Sc(s)": [3.63], "C2–Sc(s)": [2.46], "H4–Sc(s)": [1.95], "H4–Al(s)": [1.96], "C20–Sc(s)": [2.73], "H21–Sc(s)": [2.19]}, "own_bonds_Å": {"Sc1–C6": 2.61, "C2–C6": 1.45, "Sc1–C7": 2.55, "C6–C7": 1.43, "Sc1–C9": 2.48, "C7–C9": 1.42, "Sc1–C11": 2.46, "C9–C11": 1.41, "Sc1–C13": 2.47, "C6–C13": 1.44, "C11–C13": 1.42, "Sc1–C19": 2.52, "C15–C19": 1.5, "Sc1–C20": 2.47, "C19–C20": 1.43, "Sc1–C22": 2.48, "C20–C22": 1.43, "Sc1–C24": 2.46, "C22–C24": 1.41, "Sc1–C26": 2.49, "C19–C26": 1.41, "C24–C26": 1.43}, "bader_charge_e": -0.55, "bader_charges_e": {"Sc1": 1.57, "C2": -0.23, "C6": -0.09, "C7": -0.18, "C9": -0.16, "C11": -0.12, "C13": -0.19, "C15": 0.02, "C19": -0.11, "C20": -0.29, "C22": -0.15, "C24": -0.15, "C26": -0.13}, "work_function_eV": {"clean": 4.43, "with_it": 3.88}, "d_band_centre_of_the_bonded_atoms_when_clean_eV": 1.96, "largest_move_of_a_slab_atom_Å": 0.16, "wavenumbers_cm-1": "896i 31 45 47 80 87 90 111 113 137 151 180 196 241 250 299 328 333 340 346 362 467 563 587 591 602 619 625 668 743 756 775 799 814 830 833 866 873 886 920 926 945 965 998 1005 1023 1026 1038 1038 1067 1070 1194 1215 1226 1233 1315 1323 1333 1366 1371 1380 1392 1394 1404 1420 1434 1456 1480 2802 2834 2901 2965 3013 3039 3086 3111 3111 3121 3127 3140 3157", "structure_Å": "Sc1 0.00 0.00 2.87; C2 -3.37 1.44 2.40; H3 -4.19 0.87 2.85; H4 -3.16 0.23 1.12; H5 -3.72 2.47 2.17; C6 -2.15 1.44 3.18; C7 -1.03 2.32 3.05; H8 -0.93 3.12 2.32; C9 -0.15 2.12 4.15; H10 0.77 2.68 4.34; C11 -0.70 1.10 4.96; H12 -0.28 0.75 5.89; C13 -1.88 0.63 4.34; H14 -2.55 -0.13 4.73; C15 -1.03 -3.32 3.58; H16 -1.47 -3.48 4.57; H17 -1.83 -2.94 2.92; H18 -0.74 -4.30 3.16; C19 0.14 -2.40 3.65; C20 1.15 -2.18 2.65; H21 1.36 -2.92 1.86; C22 2.11 -1.26 3.19; H23 3.03 -0.95 2.69; C24 1.67 -0.86 4.46; H25 2.17 -0.16 5.12; C26 0.47 -1.58 4.75; H27 -0.11 -1.52 5.67; Sc(s) 0.88 -1.96 -0.06; Al(s) 1.46 0.89 0.07; Al(s) -1.26 -0.10 -0.01; Sc(s) -3.49 1.77 -0.04; Al(s) -4.07 -1.05 -0.05"}}, "notes": ["Whatever has over nine atoms other than H is in a wider cell than the rest. Each energy is taken against its own cell's clean slab."], "run_times": ["a search for a fragment's poses with the learned potential PET-MAD (139 atoms): 2,010 s on 16 vCPUs (AMD EPYC).", "a search for a step's saddles with the learned potential PET-MAD (139 atoms): 1,740 s on 16 vCPUs (AMD EPYC).", "rev-vdW-DF2 search for a saddle and its ends in our DFT code, with the learned potential PET-MAD choosing the steps, 2 runs (139 atoms): 744 to 2,517 s each on 16 vCPUs (AMD EPYC).", "rev-vdW-DF2 relaxation of a slab in our DFT code (112 atoms): 53 s on 16 vCPUs (AMD EPYC).", "rev-vdW-DF2 single point on a slab in our DFT code, with a search for lower electronic states, 3 runs (112 to 139 atoms): 47 to 405 s each on 16 vCPUs (AMD EPYC).", "r²SCAN+rVV10 single point on a slab in our DFT code, with a search for lower electronic states, 2 runs (112 to 139 atoms): 153 to 173 s each on 16 vCPUs (AMD EPYC).", "optB88-vdW single point on a slab in our DFT code, with a search for lower electronic states, 2 runs (112 to 139 atoms): 37 to 52 s each on 16 vCPUs (AMD EPYC).", "RPBE single point on a slab in our DFT code, with a search for lower electronic states, 2 runs (112 to 139 atoms): 37 to 40 s each on 16 vCPUs (AMD EPYC).", "searches for saddles and their ends with a learned potential, and not DFT (139 atoms): 26 s on one shared H100.", "rev-vdW-DF2 force constants of an adsorbate by finite differences in our DFT code, 5 runs (139 atoms): 656 to 984 s each on 16 vCPUs (AMD EPYC)."]}